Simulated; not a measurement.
{"formula": "MnCu4Au5", "space_group": "P4/mmm", "property": "Mössbauer parameters", "of": {"nucleus": "197Au"}, "method": {"name": "r²SCAN", "program": "dft", "known_error": "Those of linear gold(I) were 11 to 38% too small, and those of square-planar gold(III) up to 1.9 mm/s off, most of all where the measured one is near zero. These runs use the DFT code's usual PAW data, as the ground state did."}, "notes": ["The hyperfine field rests on the calculated magnetic order, leaves out its orbital and dipolar parts, which can be as large, and isn't given as a value. It has hardly been tested at this nucleus, and may be several times off.", "Spin–orbit coupling is left out, which can move the gradients at and beside Au. In our tests it moved some heavy elements' by next to nothing, and Bi's in Bi₂Se₃ by over half.", "The gradients are those of the magnetic state, whose order, uneven filling of the orbitals or slight distortion can give a site a gradient or an asymmetry that the structure's symmetry forbids.", "The line was fitted to shifts from −1.47 to +2.45 mm/s, so one outside that range may be further off.", "The remaining notes are on the crystal's structure and ground state.", "r²SCAN can give a metal moments that are too large, or that the real one lacks, and can choose the wrong order."], "caution": "Some of these results are doubtful; see the notes after them.", "structure": {"cell": {"a": 3.172, "c": 14.81}, "sites": [["Mn", "1a", 0, 0, 0], ["Cu", "2g", 0, 0, 0.2073], ["Cu", "2g", 0, 0, 0.4022], ["Au", "1d", 0.5, 0.5, 0.5], ["Au", "2h", 0.5, 0.5, 0.1075], ["Au", "2h", 0.5, 0.5, 0.3047]], "relaxed_in": "r²SCAN", "starting_structure": "a calculated one from the Alexandria database"}, "values": {"sites": {"Au1": {"isomer_shift_mm_per_s": null, "quadrupole_splitting_mm_per_s": -0.6, "Vzz_1e21_V_per_m2": -5.65, "asymmetry": 0, "Vzz_axis": "along c (towards a neighbouring Au)", "contact_hyperfine_field_T": null}, "Au2": {"isomer_shift_mm_per_s": null, "quadrupole_splitting_mm_per_s": -0.51, "Vzz_1e21_V_per_m2": -4.79, "asymmetry": 0, "Vzz_axis": "along c (towards a neighbouring Au)", "contact_hyperfine_field_T": null}, "Au3": {"isomer_shift_mm_per_s": null, "quadrupole_splitting_mm_per_s": -0.47, "Vzz_1e21_V_per_m2": -4.47, "asymmetry": 0, "Vzz_axis": "along c (towards a neighbouring Au)", "contact_hyperfine_field_T": null}}}, "ground_state": {"method": "r²SCAN", "program": "dft", "energy_above_hull_meV_per_atom": 17, "magnetic_order": "ferromagnetic"}, "notes_on_the_results": {"notes": ["The parameters are for atoms at rest. Velocities are for the γ ray of 77.3 keV. The splitting has the sign of eQVzz, for the ground level's tabulated quadrupole moment Q of +547 mb (Stone, IAEA, INDC(NDS)-0833, 2021). A site's number counts its element's sites in the structure's order.", "At Au1 the isomer shift comes out as +1.55 mm/s.", "At Au1 the calculation gives a contact hyperfine field of +1.9 T, counted as positive along the crystal's net spin moment.", "At Au2 the isomer shift comes out as +2.77 mm/s.", "At Au2, a coarser mesh of k-points changes the quadrupole splitting by 0.04 mm/s.", "At Au2 the calculation gives a contact hyperfine field of −174.3 T, counted as positive along the crystal's net spin moment.", "At Au3 the isomer shift comes out as +1.62 mm/s.", "At Au3 the calculation gives a contact hyperfine field of −5.1 T, counted as positive along the crystal's net spin moment.", "By Löwdin's projections in the DFT code, Au1's d orbitals hold 9.77 electrons, and dxy + dx²−y² − (dxz + dyz)/2 − dz² is +0.01, with z along the axis of Vzz; Au2's d orbitals hold 9.73 electrons, and dxy + dx²−y² − (dxz + dyz)/2 − dz² is +0.01, with z along the axis of Vzz; Au3's d orbitals hold 9.77 electrons, and dxy + dx²−y² − (dxz + dyz)/2 − dz² is +0.01, with z along the axis of Vzz. These counts move charge from anions to cations, so they compare only between sites with like neighbours, and to about 0.03 electron. A positive imbalance makes Vzz more positive, but uneven p orbitals, which aren't counted, often outweigh it.", "The isomer shift is against a source in Pt, from the density at the nucleus by a straight line that is fitted to the measured shifts of 12 sites. It misses those by nearly a fifth of their range, so the shift isn't given as a value.", "The remaining notes are on the crystal's structure and ground state.", "The crystal's relaxation moved far from the starting structure."]}, "run_times": {"this_property": ["r²SCAN single point with electric field gradients (10 atoms, 2,592 k-points, spin-polarised): 99 s on 16 vCPUs (Intel Xeon).", "r²SCAN single point with electric field gradients on a coarser k-mesh as a check (10 atoms, 1,176 k-points, spin-polarised): 2.9 min on 4 vCPUs (Intel Xeon).", "r²SCAN single point (10 atoms, 576 k-points, spin-polarised): 1.8 min on 4 vCPUs (AMD EPYC).", "Together these used 45 vCPU-minutes."]}}